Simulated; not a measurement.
{"formula": "Cu2ZnSnS4", "space_group": "I-4", "property": "Seebeck coefficient against doping and temperature", "of": {"carriers": "electrons"}, "method": {"name": "Boltzmann equation at a constant relaxation time, on HSE06's bands with spin–orbit coupling, as our own script fitted them to its levels and r²SCAN's", "program": "The DFT code and BoltzTraP2 26.3.1", "known_error": "In our tests on 16 doped crystals with gaps under 1 eV in r²SCAN, it missed 66 measured coefficients by 20 μV/K in the median, and nine in ten by under 70."}, "notes": ["BoltzTraP2 interpolated the bands from 265 k-points that symmetry leaves distinct, and misses further points near the edges by about 1 meV.", "Each mass is that of one parabolic band with as many electrons and the same conductivity or Seebeck coefficient.", "The values without an axis are for grains of all orientations side by side.", "While one sign of carrier conducts, the coefficient depends on how the relaxation time changes with energy, and not on its length. The second set of values has scattering in proportion to the density of states, which in doped crystals missed measurements by more, nearly always falling short, and sometimes had the wrong sign.", "Doping only moves the Fermi level in the static crystal's bands, which is crude at 10²¹ per cm³. Phonon drag and polarons are left out, and whether the crystal can be so doped or so heated isn't calculated.", "The remaining notes are on the crystal's structure and ground state.", "r²SCAN puts Cu's and Ag's filled d levels too high, so such a compound's gap is typically 0.6 to 1.1 eV too narrow, and can close."], "caution": "Some of these results are doubtful; see the notes after them.", "values": {"net_doping_per_cm3": [1e+18, 1e+19, 1e+20, 1e+21], "seebeck_coefficient_microvolt_per_K": {"300 K": [-277, -111, -33, null], "600 K": [-372, -188, -77, null], "900 K": [-442, -253, -125, null]}, "seebeck_coefficient_with_scattering_by_density_of_states_microvolt_per_K": {"300 K": [-223, -68, 0, null], "600 K": [-310, -128, -3, null], "900 K": [-364, -174, -22, null]}, "seebeck_coefficient_by_axis_microvolt_per_K": {"a": {"300 K": [-277, -111, -34, null], "600 K": [-373, -189, -80, null], "900 K": [-445, -257, -133, null]}, "c": {"300 K": [-277, -110, -32, null], "600 K": [-371, -186, -69, null], "900 K": [-435, -246, -107, null]}}, "conductivity_over_relaxation_time_1e18_per_ohm_m_s": {"300 K": [0.14, 1.3, 8.9, null], "600 K": [0.13, 1.2, 8.5, null], "900 K": [0.11, 1.0, 7.6, null]}, "conductivity_over_relaxation_time_by_axis_1e18_per_ohm_m_s": {"a": {"300 K": [0.14, 1.3, 9.2, null], "600 K": [0.13, 1.2, 8.8, null], "900 K": [0.11, 1.1, 8.0, null]}, "c": {"300 K": [0.14, 1.3, 8.3, null], "600 K": [0.12, 1.1, 7.7, null], "900 K": [0.1, 0.97, 6.7, null]}}, "undoped_seebeck_coefficient_microvolt_per_K": {"900 K": -382}, "undoped_seebeck_coefficient_with_scattering_by_density_of_states_microvolt_per_K": {"900 K": -718}, "undoped_seebeck_coefficient_by_axis_microvolt_per_K": {"a": {"900 K": -396}, "c": {"900 K": -352}}, "undoped_conductivity_over_relaxation_time_1e18_per_ohm_m_s": {"900 K": 0.0019}, "undoped_conductivity_over_relaxation_time_by_axis_1e18_per_ohm_m_s": {"a": {"900 K": 0.0019}, "c": {"900 K": 0.0018}}, "undoped_carriers_of_each_sign_per_cm3": {"900 K": 1.4e+16}, "fermi_level_above_the_conduction_band_bottom_eV": {"300 K": [-0.01, 0.08, 0.32, null], "600 K": [-0.09, 0.05, 0.3, null], "900 K": [-0.2, -0.01, 0.26, null]}, "conductivity_mass_in_electron_masses": {"300 K": [0.2, 0.21, 0.32, null], "600 K": [0.22, 0.24, 0.33, null], "900 K": [0.26, 0.27, 0.37, null]}, "seebeck_mass_in_electron_masses": {"300 K": [0.18, 0.19, 0.24, null], "600 K": [0.19, 0.2, 0.29, null], "900 K": [0.22, 0.23, 0.34, null]}, "highest_power_factor_over_relaxation_time_1e10_W_per_m_K2_s": {"300 K": 3.6, "600 K": 12, "900 K": 21}, "doping_at_that_power_factor_per_cm3": {"300 K": 4e+20, "600 K": 4e+20, "900 K": 5e+20}, "seebeck_coefficient_at_that_power_factor_microvolt_per_K": {"300 K": -41, "600 K": -71, "900 K": -93}, "with_a_coefficient_of_at_least_100_microvolt_per_K": {"highest_power_factor_over_relaxation_time_1e10_W_per_m_K2_s": {"300 K": 1.6, "600 K": 4.6, "900 K": 20}, "doping_at_that_power_factor_per_cm3": {"300 K": 7e+18, "600 K": 3e+19, "900 K": 4e+20}, "seebeck_coefficient_at_that_power_factor_microvolt_per_K": {"300 K": -134, "600 K": -128, "900 K": -100}}, "gap_of_these_bands_eV": 1.32}, "structure": {"cell": {"a": 5.414, "c": 10.821}, "sites": [["Cu", "2a", 0, 0, 0], ["Cu", "2c", 0, 0.5, 0.25], ["Zn", "2b", 0, 0, 0.5], ["Sn", "2d", 0, 0.5, 0.75], ["S", "8g", 0.2423, 0.2642, 0.3791]], "relaxed_in": "r²SCAN", "starting_structure": "a measured one from the Crystallography Open Database"}, "ground_state": {"method": "r²SCAN", "program": "dft", "energy_above_hull_meV_per_atom": 2, "magnetic_order": "none"}, "notes_on_the_results": {"notes": ["The bands are r²SCAN's, corrected by a fit to HSE06's own levels at 47 k-points. Near the edges the fit misses a point that is left out of it by about 3 meV, on average.", "The bands have a gap of 1.32 eV, against a gap of 0.47 eV in r²SCAN with spin–orbit coupling.", "Within 0.3 eV of their bottom, the conduction bands have minima at Γ (one valley).", "The undoped values hang on the gap, and the coefficient above all on the assumption that electrons and holes have the same relaxation time. At 900 K they hold only for a perfect crystal, since a real one's defects can outnumber so few carriers. At 300 and 600 K the gap is too wide for the sums to give them.", "A null Seebeck coefficient at one doping is where the Fermi level would lie over 0.5 eV beyond the gap, which wasn't calculated.", "The highest power factor is sought among the dopings of 10¹⁷ to 10²¹ per cm³ that give the coefficient the carriers' own sign, and leave the Fermi level within 0.5 eV of the gap. At 300, 600 and 900 K it is still rising at one of those limits. At 300, 600 and 900 K its coefficient is under 100 μV/K in size, so the carriers' own conduction of heat would leave a poor thermoelectric."]}, "run_times": {"this_property": ["r²SCAN+SOC single point with band energies, 6 runs (8 atoms, 128 k-points): from 17 s (bands at 6 k-points) to 38 s (bands at 132 k-points) on 16 vCPUs, summing to 2.6 min.", "Gaussian-process model of a hybrid's correction to the bands, 3 runs: 2 s each on 4 vCPUs (AMD EPYC), summing to 6 s.", "HSE06+SOC single point with band energies, 2 runs (8 atoms, 3×3×3 k-mesh, light settings): 5.2 min (bands at 23 k-points) and 8.1 min (bands at 18 k-points) on 16 vCPUs (AMD EPYC).", "BoltzTraP2, band interpolation and Boltzmann transport (8 atoms, 10 bands, 265 irreducible k-points): 19 s on 4 vCPUs (AMD EPYC).", "BoltzTraP2, band interpolation and search for valleys (8 atoms, 10 bands, 265 irreducible k-points): 17 s on 4 vCPUs (AMD EPYC).", "Together these used 4.3 vCPU-hours."]}}